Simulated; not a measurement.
{"title": "A matched pair for the selective deposition of HfO₂: Hf(OiPr)₄, with no inhibitor, on Ru(0001) and on HfO₂", "precursor": "Hf(OiPr)₄ [tetraisopropoxohafnium]", "series": ["Selective deposition: each precursor, with no inhibitor, on two surfaces. The first is bare Ru(0001), and the second is amorphous HfO₂ with 6.7 OH per nm²"], "method": "Plane-wave PAW DFT, on periodic slabs. Learned potentials quenched any glass and proposed the poses and paths, and r²SCAN+rVV10 refined the lowest, so it gives the structures, bond lengths and charges. The other functionals' energies are single points on those structures, with hybrids only where the slab has a gap. A lower pose or path may exist, and only a few sorts of first reaction were searched.", "known_errors": "Such calculations failed our test of whether they predict a measured selectivity. A kinetic rule, which we fixed beforehand, turned their energies into a call of growth on one surface, on the other, or with no selectivity. It was right for 22 of 50 published cases (44%), where always saying “no selectivity” is right for 25. Of the 25 selective cases it got 6 and had 3 backwards, and it called 9 of the other 25 selective. Where all the functionals agreed it was right for 19 of 38. On 24 further cases it got 11, as does that same guess. This tests the slabs, the energies and that rule together, and says nothing of any one energy's accuracy. The simpler comparisons of rates that are given here weren't tested themselves, and neither they nor the methods' agreement should be read as a forecast of whether or where a film grows. Each surface is one small, ideal patch, which is taken to stay as it is. A rate is that of the most reactive site that was found, however scarce, so a face with few such sites can seem as reactive as one with many. Steps, grain boundaries, dirt, later reactions, the precursor's decomposition in the gas and the growth of nuclei are left out, so a ratio of first steps' rates isn't a film's selectivity. This method's transition states missed our check against measurements: r²SCAN+rVV10 put 18 of 19, mostly of small molecules on silicon and metals, lower against the gas than experiments do, and was off by 0.38 eV on average (76% of their mean size, or 3.7 decades in a rate at 250 °C), and rev-vdW-DF2 by 0.30 eV (59%). A second check judged r²SCAN+rVV10's mean errors by pass marks that we fixed beforehand. Its measurements are mostly of small molecules, and its desorptions mostly of weakly bound ones, near 200 K. The 55 free-energy barriers to desorption from metals were 22% off, mostly too high, which passes, but is no better than guessing one value for all (rev-vdW-DF2 was 30% off, mostly too low, and misses). Without Au and Ag r²SCAN+rVV10's error is 32%, which would miss. The 31 on bare oxides and graphite were 18% off, which passes (rev-vdW-DF2 was 29% off, and misses). The 20 prefactors of desorption were 1.5 decades off, mostly too high, which only just passes, but is no better than guessing one value for all. The 16 free-energy barriers to a first reaction on metals were 26% off, mostly too low, which misses (rev-vdW-DF2 was 26% off, mostly too low, and misses). The 14 free-energy barriers to a layer's decomposition on metals were 51% off, mostly too high, which misses, and is no better than guessing one value for all (rev-vdW-DF2 was 50% off, and misses). The worst was four times too high, in a perfect layer that left its fragments no free site, and 3 more layers gave no value. The 10 chances that a precursor reacts at a collision were 4.2 decades off, too high in 8, which misses, and is no better than guessing one value for all (rev-vdW-DF2 was 4.0 decades off, too high in 8, and misses). About half of those references are our estimates from the dose that saturates a face, whereas the calculation is for its best site. The 12 chances that H₂ or CH₄ reacts at a collision with a metal were 1.6 decades off, too high in 12, which passes (rev-vdW-DF2 was 1.0 decades off, too high in 10, and passes). The 43 full layers' densities were 27% off, which misses. On metals the outcome was right for 42 of 43 molecules that react on heating, and 18 of 27 that leave whole, which misses. Another 5 of its slowest cases hadn't ended. No rate was checked for a precursor of Mo, Ru or Hf, on a native oxide, or for any precursor on a layer.", "definitions": "Energies are electronic ones, in eV, with no zero-point term. A binding energy, a top and a reaction energy count from the surface and the molecule apart, and are negative where they lie lower. A reaction's top is its highest saddle, or what stands in for one, and its products may lie higher still. Its barrier is that top above the whole molecule's bound state, as it's given. No barrier was searched between that state and the gas or a path's start, so the desorption barrier is taken as the binding's size. A reaction's values are those of the site where its path was followed, and its product may lie lower at another. A table of the fastest reaction's rates takes each method's own fastest at each temperature. A star marks what is bound to the surface, and ·H a molecule or ligand that has taken up a hydrogen.", "rates": {"about": "Rates are by transition-state theory, from each named method's energies on r²SCAN+rVV10's structures, with a value for each temperature. The spread is the range of the methods' logarithms. rev-vdW-DF2 and optB88-vdW are close kin, so their agreement shows little. Gases are ideal, with their translation, rigid rotation, symmetry number and spin. Calculated vibrations are r²SCAN+rVV10's harmonic ones, of the whole molecule and of the surface's light atoms that it engages. A small imaginary one counts as real, and any under 50 cm⁻¹ is raised to that. Estimated vibrations come from a rule of ours, which turns a gas's rigid motions into soft vibrations and is fitted to calculated ones, so their prefactors are only typical ones. On 919 calculated states, most of them outside that fit, it misses the free energy's thermal part by 12% on average (about 13-fold in a rate at 280 °C), and by far more with bulky ligands, so it's shifted to match a like calculated state where there is one. Every site is taken to cover 0.2 nm², to match the calculated one, to ignore its neighbours and to trap each molecule that strikes it while it's empty. Desorption follows from that by detailed balance. “At once” marks a constant over kT/h, about 10¹³ s⁻¹, where this theory fails and no spread is given. A reaction's rate is how fast an unreacted site is converted for good, if that were its only reaction. A product can fall back until its by-product leaves, or until a further step uses it up, which is assumed to take a second. Only the time that a site spends unreacted is counted, so a rate can exceed that step's. An H atom that splits off an arriving molecule on a metal is assumed not to return. The rate includes the wait for a molecule, so it can't exceed the collisions, and methods that all reach that limit may still differ on the barrier. Tunnelling, other conformers and a weakly bound molecule's free gliding are left out, so the spread isn't the whole error. These are single steps on an ideal face, and not rates of growth.", "celsius": [150, 250, 350], "pressures_Pa": {"precursor": 10}}, "surfaces": {"Ru(0001)": {"is": "bare Ru(0001)", "work_function_eV": {"r²SCAN+rVV10": 5.14}}, "HfO₂": {"is": "amorphous HfO₂ with 6.7 OH per nm²", "note": "This is one patch of 1.2 nm² of one glass, whose sites differ from each other and from other patches'.", "slab's_band_edges_from_the_vacuum_eV": {"r²SCAN+rVV10": {"highest_filled": -5.68, "lowest_empty": -1.39}, "HSE06-D3(BJ)": {"highest_filled": -6.37, "lowest_empty": -1.07}}}}, "precursor_on_the_clean_surfaces": {"Ru(0001)": {"cell": "1.57 nm², 100 atoms before the gas, 3×3 k-points and 540 eV", "whole_molecule": {"held_by": "4 bonds between its Hf and the face's Ru and 3 bonds between its O and the face's Ru", "shortest_distances_Å": {"its Hf to the face's Ru": 2.63, "its O to the face's Ru": 2.14}, "its_most_stretched_bond": "Hf–O, by 12%", "bader_charge_of_the_bound_molecule_e": -0.17, "binding_energy_eV": {"r²SCAN+rVV10": -3.5, "rev-vdW-DF2": -2.71, "optB88-vdW": -2.9, "spread": "0.79 eV (23%)"}, "vibrations": "calculated", "desorption": {"log10_prefactor_per_second_at_250_C": 22.3, "log10_rate_constant_per_second": {"r²SCAN+rVV10": [-19.9, -11.8, -6.3], "rev-vdW-DF2": [-10.5, -4.2, 0.0], "optB88-vdW": [-12.7, -6.0, -1.5], "spread": [9.4, 7.6, 6.3]}}}, "fastest_reaction_by_r²SCAN+rVV10_at_250_C": {"equation": "Hf(OiPr)₄ → C₁₂H₂₇HfO₄* + H*, by C–H scission", "doubts": ["Some of these results are doubtful; see the notes after them."], "sort": "scission of one of its C–H bonds", "lengths_at_its_top_Å": {"C–H, parting": 1.48}, "bader_charge_of_the_gas's_atoms_at_its_end_e": -0.51, "barrier_eV": {"r²SCAN+rVV10": 0.7, "rev-vdW-DF2": 0.66, "optB88-vdW": 0.77, "spread": "0.11 eV (16%)"}, "top_eV": {"r²SCAN+rVV10": -2.8, "rev-vdW-DF2": -2.05, "optB88-vdW": -2.13, "spread": "0.75 eV (27%)"}, "reaction_energy_eV": {"r²SCAN+rVV10": -3.67, "rev-vdW-DF2": -2.85, "optB88-vdW": -2.91, "spread": "0.82 eV (22%)"}, "vibrations": "calculated and estimated", "log10_prefactor_per_second_at_250_C": 13.8, "notes_on_the_results": {"doubts": ["By r²SCAN+rVV10 at 250 °C its H could return within a second, so its rate holds only if that H is carried off."]}}, "log10_rate_of_the_fastest_reaction_per_site_per_second": {"r²SCAN+rVV10": [4.1, 4.1, 4.0], "rev-vdW-DF2": [4.1, 4.1, 4.0], "optB88-vdW": [4.1, 4.1, 4.0], "spread": [0.0, 0.0, 0.0]}, "other_reactions": [{"equation": "Hf(OiPr)₄ → Hf(OiPr)₃* + OiPr*", "doubts": ["Some of these results are doubtful; see the notes after them."], "r²SCAN+rVV10": {"top_eV": -2.91, "reaction_energy_eV": -3.37}, "notes_on_the_results": {"doubts": ["At 250 °C its product mostly falls back.", "Its saddle is very loose, or another motion's.", "Its reaction energy is that of a lower form of the product, to which no way was calculated."]}}]}, "HfO₂": {"cell": "2.39 nm², 210 atoms before the gas, 1×1 k-points and 540 eV", "whole_molecule": {"held_by": "2 bonds between its Hf and the face's O, 1 bond between its O and the face's Hf and 2 hydrogen bonds between its O and the face's H", "shortest_distances_Å": {"its Hf to the face's O": 2.16, "its O to the face's Hf": 2.18, "its O to the face's H": 1.6}, "its_most_stretched_bond": "Hf–O, by 11%", "bader_charge_of_the_bound_molecule_e": 0.02, "binding_energy_eV": {"r²SCAN+rVV10": -3.46, "rev-vdW-DF2": -2.86, "optB88-vdW": -3.36, "HSE06-D3(BJ)": -3.51, "ωB97M-V": -3.6, "spread": "0.74 eV (21%)"}, "vibrations": "calculated", "desorption": {"log10_prefactor_per_second_at_250_C": 23.5, "log10_rate_constant_per_second": {"r²SCAN+rVV10": [-17.0, -9.3, -4.0], "rev-vdW-DF2": [-9.9, -3.5, 0.8], "optB88-vdW": [-15.8, -8.3, -3.2], "HSE06-D3(BJ)": [-17.6, -9.7, -4.4], "ωB97M-V": [-18.7, -10.6, -5.2], "spread": [8.8, 7.1, 6.0]}}}, "fastest_reaction_by_r²SCAN+rVV10_at_250_C": {"equation": "O–H* + Hf(OiPr)₄ → O–Hf(OiPr)₃* + iPrOH", "sort": "exchange of its OiPr with the face's O–H", "lengths_at_its_top_Å": {"O–H, parting": 1.26, "H–O, forming": 1.17, "Hf–O, forming": 2.12}, "barrier_eV": {"r²SCAN+rVV10": 0.78, "rev-vdW-DF2": 0.74, "optB88-vdW": 0.77, "HSE06-D3(BJ)": 0.81, "ωB97M-V": 0.86, "spread": "0.12 eV (15%)"}, "top_eV": {"r²SCAN+rVV10": -2.68, "rev-vdW-DF2": -2.12, "optB88-vdW": -2.59, "HSE06-D3(BJ)": -2.7, "ωB97M-V": -2.74, "spread": "0.62 eV (23%)"}, "reaction_energy_with_the_by_product_in_the_gas_eV": {"r²SCAN+rVV10": -1.94, "rev-vdW-DF2": -1.5, "optB88-vdW": -1.84, "HSE06-D3(BJ)": -2.01, "ωB97M-V": -2.01, "spread": "0.51 eV (26%)"}, "the_same_with_the_product_settled_to_a_lower_form_which_the_rates_do_not_use_eV": {"r²SCAN+rVV10": -2.05, "rev-vdW-DF2": -1.64, "optB88-vdW": -1.95, "HSE06-D3(BJ)": -2.12, "ωB97M-V": -2.12, "spread": "0.48 eV (23%)"}, "desorption_barrier_of_the_by_product_eV": {"r²SCAN+rVV10": 0.87, "rev-vdW-DF2": 0.74, "optB88-vdW": 0.89, "HSE06-D3(BJ)": 0.81, "ωB97M-V": 0.94, "spread": "0.20 eV (23%)"}, "vibrations": "calculated", "log10_prefactor_per_second_at_250_C": 12.7}, "log10_rate_of_the_fastest_reaction_per_site_per_second": {"r²SCAN+rVV10": [-0.3, 3.0, 4.0], "rev-vdW-DF2": [1.6, 3.9, 4.0], "optB88-vdW": [-0.4, 3.0, 4.0], "HSE06-D3(BJ)": [0.0, 3.2, 4.0], "ωB97M-V": [-1.2, 2.3, 3.9], "spread": [2.8, 1.6, 0.1]}, "other_reactions": [{"equation": "Hf(OiPr)₄ → Hf(OiPr)₃* + OiPr*", "doubts": ["Some of these results are doubtful; see the notes after them."], "r²SCAN+rVV10": {"top_eV": -1.94, "reaction_energy_eV": -2.81}, "notes_on_the_results": {"doubts": ["At 250 °C its product mostly falls back.", "Its saddle is very loose, or another motion's."]}}]}}, "comparison": {"about": "These are calculated steps on ideal slabs, and no forecast of whether or where a film grows, even where the methods agree. A rule that we built on such steps called 22 of 50 published cases of selective deposition rightly (44%), where always saying “no selectivity” gets 25. What follows comes from the same states as the rates above. The precursor's uptake is how often an empty site gains it for at least a second. Where the bound molecule stays that long, every collision is assumed to count, less any that a calculated saddle before that state turns back. Otherwise it's the collisions times the chance of its likeliest reaction that leaves its central atom there. It has a range where a product can fall back or carry that atom off, or where the whole molecule, if it ignored its neighbours, would fill most sites but leaves within a second, as the further step that uses that state up takes a second or no time. Where r²SCAN+rVV10 has a by-product leave within that second, its calculated exit is the further step, and gives no range.", "log10_of_the_precursor's_uptake_on_Ru(0001)_over_that_on_HfO₂": {"r²SCAN+rVV10": [0.0, 0.0, 0.0], "rev-vdW-DF2": [0.0, 0.0, 0.0], "optB88-vdW": [0.0, 0.0, 0.0], "spread": [0.0, 0.0, 0.0]}, "at_250_C": "By r²SCAN+rVV10, on Ru(0001) the precursor binds by 3.5 eV and stays, and is assumed to be taken up at every collision, which is an upper limit, as any barrier on its way in is left out. On HfO₂ the precursor binds by 3.5 eV and stays, and is assumed to be taken up at every collision, which is an upper limit, as any barrier on its way in is left out. Its calculated uptake is within tenfold on the two by all 3 methods. It's over 1 s⁻¹ on both by all 3 methods."}, "run_times": {"about": "Measured hours of all the calculations that this pair draws on, most of which other records share. A card is a GPU.", "programs": ["dft", "dft", "PET-MAD-S 1.6.0", "dft-python", "simple-dftd3 1.7"], "r²SCAN+rVV10": {"core_hours": 2719.4}, "rev-vdW-DF2": {"core_hours": 85.45}, "optB88-vdW": {"core_hours": 114.25}, "HSE06-D3(BJ)": {"core_hours": 183.58, "card_hours": 0.09}, "ωB97M-V": {"core_hours": 1238.82, "card_hours": 0.1}, "searches, and other runs": {"core_hours": 685.9, "card_hours": 0.12}}}